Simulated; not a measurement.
{"material": "amorphous SiO₂/largely crystalline HfO₂ with an oxide layer of 50% La and 50% Pm", "family": "dipole layers between amorphous silica and largely crystalline hafnia", "design": {"dopant": "La", "codopant": "Pm", "share": 50}, "added_cations_1e14_per_cm2": {"La": 3.63, "Pm": 3.63}, "method": "Learned potentials made this structure. NEP89 quenched the two films, and PET-MAD relaxed them, and then, with every mass set to 25 u, melted the middle of the stack at 5000 K, held it at 3200 K for 4.5 ps, cooled it to 1400 K in 9 ps and then to 100 K, and relaxed it. r²SCAN in our DFT code at 500 eV (PAW, Γ point, dipole correction) then relaxed it for up to 12 steps, towards 0.12 eV/Å. Atoms tagged 0 stayed where the potentials put them, and those tagged 2 moved as one body. The undoped stacks' and crystalline oxides' values were calculated beforehand in our DFT code, with the same PAW files. A threshold shift is the vacuum step of a blank, which is the same stack with a layer of HfO₂, less this stack's. The learned potential is poor for open 4f shells, so it melted La in place of Pm, and only the DFT relaxation tells the two apart. There Pm is trivalent, with its 4f electrons held in the core, so their levels are left out of the gap.", "check_against_measurements": "This method missed its check: for six elements, differences between mean shifts were 0.32 V off, where 0.25 was allowed and predicting no change gives 0.44. That supports a large change's direction, and not its size. The other quantities are unchecked. No measured shift was compared for Pm.", "limits": "There is no silicon channel, gate metal or fixed charge, and the layer was put at the interface by hand. The potentials have no explicit long-range electrostatics. PET-MAD's energies favour large dipoles more than r²SCAN's do, so it probably exaggerates differences between layers. The slab's free faces can set its gap. The melt's height is fixed by an assumed volume for each oxide, which the added thickness mostly repeats.", "note": "This is one small glass. Its step scatters from glass to glass by 0.6 to 1.2 V, depending on the layer, so only the mean of many is a prediction. A state's shares are as our DFT code divides it among the atoms, and another division would give other shares.", "caution": "Some of these results are doubtful; see the notes after them.", "zero_of_the_shifts": "The blank only adds HfO₂ to HfO₂, which should shift nothing, yet its vacuum step lies 0.26 ± 0.05 V from that of the stack with no layer, for an unknown cause. So the zero of these shifts is unsure by about that much, and those from the blank were mostly more negative than the measured ones.", "threshold_shift_of_all_cells_V": {"mean": -0.675, "standard_error": 0.064, "cells": 128, "mean_from_the_stack_with_no_layer": -0.411}, "r2SCAN": {"vacuum_step_hafnia_less_silica_eV": -0.272, "slab_gap_eV": 4.441, "highest_filled_state_shares": {"O": 0.95, "Si": 0.0, "Hf": 0.05, "La": 0.0, "Pm": 0.0}, "lowest_empty_state_shares": {"O": 0.62, "Si": 0.16, "Hf": 0.06, "La": 0.12, "Pm": 0.05}, "threshold_shift_V": -1.313, "largest_force_left_eV_per_angstrom": 0.118, "dopants": {"La": {"effective_coordination_number": 5.55, "oxygen_bond_angstrom": 2.429, "share_of_its_oxygens_on_Si": 0.24, "share_of_its_oxygens_on_Hf": 0.81}, "Pm": {"effective_coordination_number": 5.28, "oxygen_bond_angstrom": 2.384, "share_of_its_oxygens_on_Si": 0.37, "share_of_its_oxygens_on_Hf": 0.68}}, "Si_O_Si_bridges": 43, "oxygens_on_one_Si": 10, "O_O_bonds": 0}, "structure_from_the_learned_potentials": {"cell_angstrom": [10.5, 10.5, 30.0], "elements": "O O Si O O O O Si O O O Si O O O Si O Si Si O O O O O O O Si O Si Si O O O Si O O Si O Si O Si O O O O Si O O Si O Si O O O O Si O O Si O O Si Si O O Si Si O Si Si O O O Hf O Hf O Hf Hf Hf Hf Hf O O O O O Hf O O O O O O O Hf O Hf O Hf O Hf O O Hf O Hf O Hf O O O Hf O O O O Hf O O O O O Hf O Hf Hf O O O Hf O Hf O O O O Hf O Hf O O O O La Pm O O O O O O O La O La O La Pm O O O Pm Pm", "tags": "01110110011110011111010011011001010100000110011000001100011110110000110111122212122222121112121122212221112212111122212212121121121111112222212111111111111111111111", "positions_angstrom": [[8.967, 6.445, 8.491], [7.235, 7.905, 14.493], [9.365, 1.696, 13.986], [5.034, 6.818, 10.013], [9.405, 0.626, 8.377], [9.248, 4.977, 10.626], [8.112, 1.884, 12.913], [9.169, 3.607, 6.622], [5.308, 5.463, 5.664], [1.819, 1.501, 12.328], [4.554, 5.424, 12.245], [6.171, 8.722, 13.592], [5.805, 7.81, 12.322], [7.286, 8.563, 8.255], [1.901, 3.538, 7.904], [0.751, 0.342, 12.153], [8.196, 0.138, 10.747], [2.039, 4.373, 9.268], [9.478, 10.396, 9.788], [2.655, 9.484, 9.9], [4.008, 9.13, 7.744], [3.622, 4.723, 9.455], [6.119, 5.39, 8.096], [0.86, 5.498, 9.164], [4.102, 10.331, 11.757], [7.013, 10.028, 13.052], [3.455, 10.267, 8.739], [8.84, 1.424, 15.463], [2.948, 9.192, 11.449], [6.698, 5.622, 6.544], [3.082, 10.198, 5.582], [1.587, 9.446, 12.33], [2.336, 0.606, 7.916], [8.239, 8.007, 15.795], [7.866, 4.524, 6.197], [7.604, 6.946, 20.326], [9.377, 0.523, 6.75], [7.292, 7.122, 6.188], [1.704, 3.716, 6.302], [3.676, 7.601, 5.448], [1.979, 0.696, 6.321], [10.161, 0.39, 13.335], [3.303, 7.686, 11.796], [3.804, 6.419, 7.628], [4.608, 0.813, 9.262], [2.454, 2.893, 11.823], [6.144, 1.475, 11.413], [8.884, 2.026, 6.298], [8.414, 7.812, 9.166], [9.402, 3.874, 8.207], [4.685, 5.792, 8.819], [0.396, 0.261, 6.173], [1.642, 3.509, 10.59], [7.419, 5.098, 12.47], [2.661, 4.949, 5.739], [9.754, 5.168, 9.112], [0.123, 4.007, 5.94], [0.208, 0.456, 10.655], [7.422, 0.687, 12.041], [2.69, 3.713, 13.163], [7.958, 7.258, 10.662], [7.172, 8.71, 6.621], [8.493, 6.026, 11.652], [3.931, 2.468, 11.26], [8.358, 9.813, 6.252], [4.127, 9.036, 6.127], [3.829, 6.07, 6.045], [2.122, 2.226, 5.745], [4.719, 6.85, 11.616], [4.681, 1.09, 10.879], [5.762, 9.239, 5.955], [9.641, 8.828, 9.461], [1.919, 9.848, 18.456], [3.55, 0.231, 14.988], [1.977, 9.366, 15.299], [3.866, 9.449, 23.017], [0.364, 5.567, 24.497], [2.113, 1.612, 24.12], [7.371, 8.515, 19.036], [7.361, 4.205, 23.027], [6.589, 3.038, 19.294], [2.114, 6.864, 24.125], [9.104, 5.615, 22.545], [7.366, 8.012, 24.552], [9.102, 0.364, 22.534], [0.364, 8.01, 24.548], [1.725, 4.629, 18.671], [0.363, 4.201, 23.022], [7.132, 1.734, 20.72], [7.344, 9.567, 20.875], [9.357, 9.128, 18.736], [5.617, 8.334, 22.736], [3.845, 6.274, 16.985], [2.113, 5.614, 22.542], [0.261, 4.22, 20.803], [1.918, 5.691, 16.931], [7.361, 2.76, 24.549], [7.363, 9.45, 23.017], [9.11, 3.088, 22.733], [0.721, 8.403, 19.311], [9.113, 8.334, 22.733], [0.362, 9.45, 23.018], [7.358, 0.318, 24.491], [0.204, 6.842, 20.507], [5.016, 4.513, 16.748], [4.268, 0.075, 16.748], [9.109, 1.614, 24.119], [5.612, 3.088, 22.736], [2.004, 5.615, 20.419], [5.615, 5.616, 22.543], [1.116, 7.445, 17.324], [5.439, 7.673, 19.349], [10.361, 3.543, 18.437], [9.242, 5.185, 18.568], [3.865, 0.315, 24.49], [2.115, 3.085, 22.73], [0.364, 2.758, 24.542], [9.098, 5.632, 20.44], [5.611, 0.365, 22.532], [3.864, 8.009, 24.547], [0.522, 9.738, 20.846], [2.114, 8.335, 22.733], [7.235, 4.455, 20.803], [5.615, 6.864, 24.13], [1.904, 1.514, 15.308], [1.618, 3.45, 14.906], [5.612, 1.61, 24.12], [6.448, 10.314, 18.579], [5.949, 2.763, 17.319], [0.356, 0.317, 24.49], [5.676, 0.324, 20.438], [7.237, 8.192, 17.036], [5.678, 5.967, 20.386], [2.547, 7.309, 19.595], [3.888, 4.928, 20.853], [4.741, 1.945, 19.726], [7.36, 5.568, 24.507], [9.112, 6.865, 24.129], [3.86, 2.757, 24.549], [3.864, 4.201, 23.024], [2.111, 0.362, 22.537], [8.485, 2.589, 18.644], [3.864, 5.567, 24.499], [5.71, 4.887, 18.699], [5.459, 3.659, 13.163], [3.814, 8.491, 17.878], [3.93, 9.859, 20.812], [1.344, 5.622, 14.973], [9.123, 6.651, 15.753], [4.9, 9.239, 14.414], [9.506, 6.51, 12.842], [10.252, 3.052, 13.904], [4.975, 1.636, 14.522], [9.118, 0.725, 20.186], [3.217, 3.936, 16.1], [6.494, 0.841, 16.307], [0.517, 1.66, 18.857], [2.386, 0.984, 20.174], [8.607, 4.904, 14.547], [9.39, 9.138, 15.59], [0.397, 3.805, 16.556], [6.216, 4.651, 15.192], [0.565, 7.717, 14.414], [0.448, 0.119, 16.639]]}, "structure_after_r2SCAN": {"cell_angstrom": [10.5, 10.5, 30.0], "elements": "O O Si O O O O Si O O O Si O O O Si O Si Si O O O O O O O Si O Si Si O O O Si O O Si O Si O Si O O O O Si O O Si O Si O O O O Si O O Si O O Si Si O O Si Si O Si Si O O O Hf O Hf O Hf Hf Hf Hf Hf O O O O O Hf O O O O O O O Hf O Hf O Hf O Hf O O Hf O Hf O Hf O O O Hf O O O O Hf O O O O O Hf O Hf Hf O O O Hf O Hf O O O O Hf O Hf O O O O La Pm O O O O O O O La O La O La Pm O O O Pm Pm", "tags": "01110110011110011111010011011001010100000110011000001100011110110000110111122212122222121112121122212221112212111122212212121121121111112222212111111111111111111111", "positions_angstrom": [[8.967, 6.445, 8.491], [7.297, 8.051, 14.43], [9.442, 1.885, 13.95], [5.044, 6.848, 9.982], [9.405, 0.626, 8.377], [9.276, 4.993, 10.631], [8.133, 2.026, 12.922], [9.169, 3.607, 6.622], [5.308, 5.463, 5.664], [1.927, 1.536, 12.302], [4.647, 5.52, 12.24], [6.208, 8.843, 13.534], [5.89, 7.933, 12.241], [7.286, 8.563, 8.255], [1.901, 3.538, 7.904], [0.814, 0.419, 12.119], [8.294, 0.22, 10.784], [2.039, 4.378, 9.268], [9.529, 10.412, 9.794], [2.68, 9.487, 9.911], [4.008, 9.13, 7.744], [3.623, 4.728, 9.446], [6.119, 5.39, 8.096], [0.86, 5.498, 9.164], [4.123, 10.414, 11.752], [7.05, 10.166, 13.047], [3.455, 10.267, 8.739], [8.996, 1.583, 15.451], [2.985, 9.253, 11.47], [6.698, 5.622, 6.544], [3.082, 10.198, 5.582], [1.599, 9.491, 12.327], [2.336, 0.606, 7.916], [8.364, 8.243, 15.671], [7.866, 4.524, 6.197], [7.761, 7.293, 20.171], [9.377, 0.523, 6.75], [7.292, 7.122, 6.188], [1.704, 3.716, 6.302], [3.676, 7.601, 5.448], [1.979, 0.696, 6.321], [10.212, 0.588, 13.266], [3.376, 7.76, 11.813], [3.804, 6.419, 7.628], [4.608, 0.813, 9.262], [2.527, 2.946, 11.804], [6.209, 1.54, 11.342], [8.884, 2.026, 6.298], [8.414, 7.812, 9.166], [9.402, 3.874, 8.207], [4.685, 5.792, 8.819], [0.396, 0.261, 6.173], [1.658, 3.504, 10.579], [7.545, 5.178, 12.523], [2.661, 4.949, 5.739], [9.754, 5.168, 9.112], [0.123, 4.007, 5.94], [0.303, 0.471, 10.602], [7.482, 0.808, 12.036], [2.747, 3.807, 13.112], [7.995, 7.272, 10.665], [7.172, 8.71, 6.621], [8.593, 6.084, 11.666], [4.002, 2.546, 11.223], [8.358, 9.813, 6.252], [4.127, 9.036, 6.127], [3.829, 6.07, 6.045], [2.122, 2.226, 5.745], [4.792, 6.94, 11.599], [4.728, 1.15, 10.862], [5.762, 9.239, 5.955], [9.637, 8.841, 9.458], [2.05, 10.126, 18.32], [3.643, 0.37, 14.941], [2.027, 9.588, 15.18], [4.007, 9.829, 22.92], [0.505, 5.948, 24.4], [2.254, 1.992, 24.024], [7.511, 8.869, 18.923], [7.502, 4.585, 22.93], [6.728, 3.374, 19.223], [2.255, 7.245, 24.028], [9.245, 5.995, 22.449], [7.507, 8.393, 24.455], [9.243, 0.744, 22.437], [0.505, 8.39, 24.451], [1.864, 4.928, 18.574], [0.504, 4.582, 22.926], [7.26, 2.098, 20.66], [7.486, 9.899, 20.773], [9.53, 9.489, 18.577], [5.758, 8.714, 22.64], [4.0, 6.554, 16.884], [2.254, 5.994, 22.445], [0.402, 4.566, 20.717], [2.076, 5.964, 16.824], [7.502, 3.14, 24.453], [7.504, 9.831, 22.921], [9.251, 3.468, 22.637], [0.841, 8.737, 19.238], [9.254, 8.715, 22.637], [0.503, 9.83, 22.922], [7.499, 0.698, 24.395], [0.337, 7.178, 20.414], [5.18, 4.78, 16.67], [4.436, 0.155, 16.662], [9.25, 1.994, 24.023], [5.753, 3.468, 22.639], [2.137, 5.936, 20.323], [5.756, 5.997, 22.447], [1.295, 7.724, 17.188], [5.586, 8.038, 19.203], [10.495, 3.852, 18.338], [9.403, 5.511, 18.479], [4.006, 0.695, 24.394], [2.256, 3.465, 22.634], [0.505, 3.138, 24.446], [9.234, 5.961, 20.343], [5.752, 0.745, 22.435], [4.005, 8.389, 24.451], [0.67, 10.088, 20.727], [2.255, 8.715, 22.636], [7.365, 4.82, 20.709], [5.756, 7.244, 24.033], [2.013, 1.723, 15.342], [1.748, 3.644, 14.891], [5.752, 1.991, 24.024], [6.687, 10.723, 18.51], [6.03, 3.036, 17.276], [0.496, 0.697, 24.393], [5.816, 0.674, 20.357], [7.408, 8.599, 16.914], [5.828, 6.324, 20.272], [2.673, 7.632, 19.513], [4.036, 5.29, 20.742], [4.86, 2.269, 19.644], [7.501, 5.948, 24.411], [9.253, 7.245, 24.033], [4.001, 3.137, 24.453], [4.005, 4.581, 22.928], [2.252, 0.742, 22.441], [8.603, 2.94, 18.551], [4.004, 5.947, 24.402], [5.874, 5.234, 18.588], [5.609, 3.767, 13.133], [3.872, 8.686, 17.805], [4.077, 10.2, 20.718], [1.51, 5.859, 14.878], [9.228, 6.871, 15.698], [4.892, 9.333, 14.29], [9.625, 6.609, 12.815], [10.3, 3.26, 13.87], [5.059, 1.772, 14.461], [9.239, 1.058, 20.061], [3.376, 4.177, 16.02], [6.61, 1.086, 16.276], [0.63, 1.954, 18.706], [2.518, 1.286, 20.032], [8.753, 5.105, 14.522], [9.546, 9.327, 15.4], [0.489, 4.119, 16.454], [6.439, 4.794, 15.144], [0.652, 7.883, 14.405], [0.559, 0.27, 16.537]]}, "notes_on_the_results": {"known_limit": "Where our DFT code holds a lanthanide's 4f shell in the core, it uses pslibrary's PAW files with an added f projector. That projector was set by agreement with VASP, so a repeat in VASP isn't wholly independent. "}, "run_times": ["melt and quench of 2 cells with the learned potential PET-MAD, 64 runs (164 atoms): 2,078 to 4,706 s each on 4 vCPUs (AMD EPYC, Intel Xeon).", "r²SCAN relaxation in our DFT code, 128 runs (164 atoms): 149 to 1,070 s each on 16 vCPUs (AMD EPYC, Intel Xeon).", "HSE06 single point in our DFT code, 4 runs (164 atoms): 526 to 915 s each on 16 vCPUs (AMD EPYC, Intel Xeon)."]}